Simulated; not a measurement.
{"formula": "ZrNI", "space_group": "Pmmn", "property": "infrared spectrum", "method": {"name": "r²SCAN+rVV10, from the harmonic vibrations at Γ and the Born charges, with the response to a field in r²SCAN", "program": "dft", "known_error": "In our tests of r²SCAN on 200 measured infrared and Raman lines of 41 crystals, half of the frequencies were within 1.6% and nine in ten within 7%, soft ones worst, but no intensity was compared with a measurement."}, "notes": ["By symmetry, the optical modes are 3Ag + 3B2g + 3B3g, seen in Raman spectra alone; and 2B1u + 2B2u + 2B3u, seen in infrared spectra alone.", "Only a few kinds of bond are examined in naming a mode's motion, so it may also stretch others.", "The lines are at their harmonic, transverse frequencies. Stability away from Γ wasn't calculated. Intensities are areas, averaged over directions and for a mole of the formula as it's written. A relative one has the largest as 100, and is null where symmetry forbids the line. Brackets give the direction of the field that is absorbed. Only the main shares of the kinetic energy are given.", "The values leave out spin–orbit coupling.", "The remaining notes are on the crystal's structure and ground state.", "The gap in r²SCAN+rVV10 is typically 20 to 30% too narrow, by our tests.", "With spin–orbit coupling a gap in r²SCAN+rVV10 is usually too narrow, so it needn't be nearer the real one than the gap without."], "caution": "Some of these results are doubtful; see the notes after them.", "structure": {"origin_choice": 2, "cell": {"a": 3.746, "b": 4.1, "c": 9.475}, "sites": [["Zr", "2a", 0.25, 0.25, 0.0902], ["N", "2b", 0.25, 0.75, 0.0246], ["I", "2b", 0.25, 0.75, 0.6668]], "relaxed_in": "r²SCAN+rVV10", "starting_structure": "a calculated one from the Materials Project"}, "values": {"infrared_active_lines": 6, "strongest_line_cm-1": 412, "its_intensity_km_per_mol": 2340, "total_intensity_km_per_mol": 4658, "highest_polar_longitudinal_frequency_cm-1": 670, "lines": [{"frequency_cm-1": 40, "symmetry": "B3g", "relative_intensity": null, "raman_active": true, "kinetic_energy": "I 100%"}, {"frequency_cm-1": 46, "symmetry": "B2u (∥ b)", "relative_intensity": 0, "raman_active": false, "kinetic_energy": "Zr 47%, I 45%"}, {"frequency_cm-1": 71, "symmetry": "B2g", "relative_intensity": null, "raman_active": true, "kinetic_energy": "I 99%"}, {"frequency_cm-1": 96, "symmetry": "B3u (∥ a)", "relative_intensity": 4, "raman_active": false, "kinetic_energy": "Zr 51%, I 45%"}, {"frequency_cm-1": 113, "symmetry": "Ag", "relative_intensity": null, "raman_active": true, "kinetic_energy": "I 93%"}, {"frequency_cm-1": 181, "symmetry": "B2g", "relative_intensity": null, "raman_active": true, "kinetic_energy": "Zr 99%"}, {"frequency_cm-1": 184, "symmetry": "B1u (∥ c)", "relative_intensity": 0, "raman_active": false, "kinetic_energy": "Zr 48%, I 45%"}, {"frequency_cm-1": 199, "symmetry": "B3g", "relative_intensity": null, "raman_active": true, "kinetic_energy": "Zr 100%"}, {"frequency_cm-1": 282, "symmetry": "Ag", "relative_intensity": null, "raman_active": true, "kinetic_energy": "Zr 93%"}, {"frequency_cm-1": 361, "symmetry": "B3u (∥ a)", "relative_intensity": 82, "raman_active": false, "kinetic_energy": "N 90%", "motion": "stretches Zr–N"}, {"frequency_cm-1": 412, "symmetry": "B2u (∥ b)", "relative_intensity": 100, "raman_active": false, "kinetic_energy": "N 87%", "motion": "stretches Zr–N"}, {"frequency_cm-1": 412, "symmetry": "Ag", "relative_intensity": null, "raman_active": true, "kinetic_energy": "N 99%"}, {"frequency_cm-1": 569, "symmetry": "B1u (∥ c)", "relative_intensity": 12, "raman_active": false, "kinetic_energy": "N 87%", "motion": "stretches Zr–N"}, {"frequency_cm-1": 597, "symmetry": "B2g", "relative_intensity": null, "raman_active": true, "kinetic_energy": "N 100%", "motion": "stretches Zr–N"}, {"frequency_cm-1": 637, "symmetry": "B3g", "relative_intensity": null, "raman_active": true, "kinetic_energy": "N 100%", "motion": "stretches Zr–N"}]}, "ground_state": {"method": "r²SCAN+rVV10", "program": "dft", "energy_above_hull_meV_per_atom": 0, "magnetic_order": "none"}, "notes_on_the_results": {"notes": ["The second strongest line, at 361 cm⁻¹, is 82% as strong as the strongest, so a small error could make them change places.", "The Born charges, as means over directions and each element's atoms, are 4.93 for Zr, −3.94 for N and −0.99 for I. A line's dipole needn't follow from the mean Born charges, since their principal values run from 2.70 to 6.43 for Zr, from −5.36 to −1.72 for N and from −1.69 to −0.31 for I."]}, "run_times": {"this_property": ["r²SCAN+rVV10 finite-difference Γ-point phonons with their ground state (6 atoms, 100 k-points): 23 s on 16 vCPUs (AMD EPYC).", "r²SCAN DFPT permittivity and Born charges with their ground state (6 atoms, 100 k-points, further k-points of its own for the field's response): 67 s on 4 vCPUs (AMD EPYC).", "Together these used 11 vCPU-minutes."]}}